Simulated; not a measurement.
{"formula": "TeSe2", "space_group": "R-3m", "property": "point defect", "of": {"defect": "Fe on Te's site"}, "method": {"name": "r²SCAN+rVV10 supercell at one k-point, searched from several starting structures in PBEsol, corrected for its size, and set against HSE06's band edges", "program": "VASP 6.6.1, with our DFT code for the band edges and the permittivity, and pydefect 0.10.1 for the correction", "known_error": "Twenty-nine levels of Ti to Cu, nearly all in tetrahedral semiconductors, were 0.2 eV from measured ones on average, but both in gaps of over 3.5 eV were 0.8 too high; formation energies were 0.5 eV off for Schottky and Frenkel pairs, nearly all in halides, and a like calculation of neutral oxygen vacancies was 0.8 eV off."}, "notes": ["Where Fe has a partly filled d or f shell, its levels are less sure, since r²SCAN misplaces such a shell.", "Only the nearest neighbours are listed, so longer bonds may be left out.", "The remaining notes are on the crystal's structure and ground state.", "The ground state's two gaps alone don't show whether spin–orbit coupling has inverted the bands.", "With spin–orbit coupling a gap in r²SCAN+rVV10 is usually too narrow, unless the bands are inverted, so it needn't be nearer the real one than the gap without."], "caution": "Some of these results are doubtful; see the notes after them.", "values": {"host_band_gap_eV": 0.41, "stable_charges": [1, -1], "further_charges_may_be_stable": true, "transition_levels": [{"charges": "+1/-1", "above_valence_band_eV": 0.12, "below_conduction_band_eV": 0.28}], "formation_energy_with_fermi_level_at_valence_band_top_eV": {"+1": 0.49, "0": 0.63, "-1": 0.74, "-2": 1.75}, "formation_energy_with_fermi_level_in_mid_gap_eV": 0.54, "growth_for_these_energies": {"favours_the_defect": "most", "chemical_potentials_from_elements_at_0_K_eV": {"Fe": -1.02, "Te": -0.03}, "in_equilibrium_with": ["the phases into which the crystal would decompose, in its place", "elemental Se", "solid TeSe from the Materials Project", "solid FeSe₂ from the Materials Project"]}, "unpaired_electrons": {"+1": 3, "-1": 5}}, "structure": {"cell": {"a": 3.937, "c": 18.792}, "sites": [["Te", "3a", 0, 0, 0], ["Se", "6c", 0, 0, 0.2448]], "relaxed_in": "r²SCAN+rVV10", "starting_structure": "a calculated one from the Alexandria database"}, "ground_state": {"method": "r²SCAN+rVV10", "program": "our DFT code", "energy_above_hull_meV_per_atom": 19, "magnetic_order": "none"}, "notes_on_the_results": {"notes": ["Charges from +2 to −4 were calculated, in a supercell of 48 atoms whose images lie 11.0 Å apart. There, at one mean-value k-point, away from Γ, VASP relaxed 34 defect structures with PBEsol, and then, with r²SCAN+rVV10, the best at each charge that the defect held. A relaxation stops, often at its first step in the second functional, once it is predicted to gain under 4 meV more in the first or 8 meV in the second, and that gain is counted. One that runs out of steps may have up to 50 meV left. The size correction (after Kumagai and Oba) uses a static permittivity of 10 to 165 by axis, from our DFT code's perturbation theory with r²SCAN. That functional gives this crystal a direct gap of only 0.25 eV, so the permittivity is a rough one, from a coarse k-mesh that avoids the points of high symmetry.", "Aligned by the mean electrostatic potential, HSE06's valence-band top lies 0.11 eV below r²SCAN+rVV10's, and its conduction-band bottom 0.08 eV above r²SCAN+rVV10's, whose gap is 0.22 eV with the supercell's settings. These values leave out spin–orbit coupling, which narrows the ground state's gap by 0.12 eV. Unless it is said below, a deep level stays put while those edges move, so its depth changes by that edge's shift.", "The level (+1/−1) takes more than one electron at once, but there the charge 0 lies 0.02 eV higher, so near that a negative U isn't shown.", "At a charge of −1, with five unpaired electrons and 83% of the atoms' spin on one Fe, it has 6 Se at 2.58 to 2.62 Å, where Te had 6 Se at 2.82 Å. At a charge of +1, with three unpaired electrons and 80% of the atoms' spin on one Fe, it has 6 Se at 2.44 Å, where Te had 6 Se at 2.82 Å.", "These energies put the crystal 15 meV per atom above its competing phases of other formulas, which is within the functional's error, so it is taken as level with them, which narrows the chemical potentials' range or fixes them.", "The remaining notes are on the crystal's structure and ground state.", "The crystal lies 19 meV per atom above another structure of this formula, one from the Materials Project in space group C2, whose strongest bonds, judged by their lengths, form chains.", "In r²SCAN+rVV10, a gap as narrow as this crystal's is often half the real one, or less."]}, "run_times": {"this_property": ["Our DFT code, r²SCAN single point, 2 runs (3 atoms): 6 s (108 k-points) and 6 s (500 k-points) on 4 vCPUs (AMD EPYC).", "Our DFT code, r²SCAN single point with band energies, 5 runs (3 atoms, 256 k-points): from 5 s (bands at 15 k-points) to 9 s (bands at 156 k-points) on 4 vCPUs (AMD EPYC), summing to 31 s.", "Our DFT code, HSE06 single point with band energies, 2 runs (3 atoms, 196 k-points, bands at 3 k-points): 26 to 27 s each on 16 vCPUs (AMD EPYC).", "Our DFT code, r²SCAN DFPT permittivity and Born charges with their ground state (3 atoms, 108 k-points): 91 s on 4 vCPUs (AMD EPYC).", "Our DFT code, r²SCAN DFPT Γ-point phonons with their ground state (3 atoms, 108 k-points): 2.6 min on 4 vCPUs (AMD EPYC).", "pydefect, finite-size charge corrections, 34 runs: 2 to 4 s each on 4 vCPUs, summing to 1.9 min.", "Its runs, timed or not, include those on the perfect crystal, and any on an element, but not those behind its hull of competing phases."]}}